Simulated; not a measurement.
{"formula": "Sc3RhPd2Sn3", "space_group": "P-62m", "property": "orbital make-up of the electronic states", "method": {"name": "r²SCAN, with Löwdin's projections of the states", "program": "our DFT code", "known_error": "In our tests on 61 crystals, our DFT code and VASP agreed within 0.05 eV on a centre and 1 point on a share nine times in ten, but another choice of orbitals often changes a share by 10 to 60% of itself, and typically moves a centre by 0.1 eV, or by 0.3 for an early metal's d and 0.7 for a metal's p."}, "notes": ["Our DFT code projects the states on free atoms' orbitals, made orthogonal by Löwdin's method, and our own script averages over energy, so counts and shares are approximate.", "A shell's centre is the mean energy of the middle 80% of its filled states, over all its element's atoms, and its marks are the means around their 10% and 90% points. Its count includes its share of the bonds, so a formally empty shell has one too.", "Energies are from the Fermi level, and states are counted down to −12 eV, or −17 for Sc 3d, Sn 5s and Sn 5p. A shell may have gaps between its marks, so its centre is a mean and needn't be a level. Weight in a distant band can pull a mark far out, and the centre too.", "Densities of states are of both spins, and are converged to about 5%, except beside narrow peaks and in dips. Those at the Fermi level are averaged over about 0.1 eV, so beside a steep edge they take in its tail.", "The rest of the states lies in shells that aren't named, such as most elements' outer s, or in no orbital, as between the atoms. Most metals' empty p shells aren't projected on, so their neighbours' counts and shares take in part of that weight.", "The d shell of Sc is wide enough to take in part of the neighbours' states, so its weight in the filled states and at the Fermi level can be too high.", "These states are calculated without spin–orbit coupling, which would split Sn 5p."], "values": {"filled_shells": {"Sc 3d": {"electrons_per_atom": 1.8, "centre_eV": -2.2, "lower_mark_eV": -5.6, "upper_mark_eV": -0.3}, "Rh 4d": {"electrons_per_atom": 8.5, "centre_eV": -2.82, "lower_mark_eV": -4.7, "upper_mark_eV": -1.2}, "Pd 4d": {"electrons_per_atom": 9.3, "centre_eV": -3.65, "lower_mark_eV": -4.6, "upper_mark_eV": -2.5}, "Sn 5s": {"electrons_per_atom": 1.4, "centre_eV": -8.07, "lower_mark_eV": -9.6, "upper_mark_eV": -3.6}, "Sn 5p": {"electrons_per_atom": 3.0, "centre_eV": -3.15, "lower_mark_eV": -5.7, "upper_mark_eV": -0.8}}, "states_at_the_fermi_level_per_eV_per_atom": 0.29, "mean_states_per_eV_per_atom_in_ranges_from_the_fermi_level": {"−1.5 to 0 eV": 0.52, "−0.3 to 0 eV": 0.39, "0 to 0.3 eV": 0.26, "0 to 1.5 eV": 0.67}, "shares_at_the_fermi_level_percent": {"Sc 3d": 50, "Sn 5p": 16, "Rh 4d": 7, "Pd 4d": 6, "Sn 5s": 1, "the rest": 21}, "states_at_the_fermi_level_per_eV_per_atom_of_its_element": {"Sc 3d": 0.44, "Rh 4d": 0.17, "Pd 4d": 0.08, "Sn 5s": 0.01, "Sn 5p": 0.14}}, "structure": {"cell": {"a": 7.528, "c": 3.504}, "sites": [["Sc", "3f", 0.39, 0, 0], ["Rh", "1a", 0, 0, 0], ["Pd", "2d", "1/3", "2/3", 0.5], ["Sn", "3g", 0.7266, 0, 0.5]], "relaxed_in": "r²SCAN", "starting_structure": "a calculated one from the Open Quantum Materials Database"}, "ground_state": {"method": "r²SCAN", "program": "our DFT code", "energy_above_hull_meV_per_atom": 0, "magnetic_order": "none"}, "notes_on_the_results": {"notes": ["Within 1.5 eV of the Fermi level the density of states, per eV and atom and averaged over about 0.1 eV, is highest (1.25) at +1.35 eV. Within 1.5 eV of the Fermi level it is lowest (0.25) at +0.15 eV."]}, "run_times": {"this_property": ["Our DFT code, r²SCAN single point with density of states (9 atoms, 360 k-points, 1,900-point k-mesh for the density of states): 25 s on 16 vCPUs (AMD EPYC)."]}}